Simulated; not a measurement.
{"formula": "La2TiPd3Sn4", "space_group": "P-4m2", "property": "Mössbauer parameters", "of": {"nucleus": "119Sn"}, "method": {"name": "r²SCAN", "program": "dft", "known_error": "In our tests its isomer shifts missed 27 measured ones by 0.12 mm/s on average, and its splittings were typically a quarter off, and too large for tin(II)."}, "notes": ["The parameters are for atoms at rest. Velocities are for the γ ray of 23.87 keV. The splitting has the sign of eQVzz, for the excited level's tabulated quadrupole moment Q of −132 mb (Stone, IAEA, INDC(NDS)-0833, 2021). A site's number counts its element's sites in the structure's order.", "The hyperfine field rests on the calculated magnetic order, leaves out its orbital and dipolar parts, and isn't given as a value. At Sb in Pd₂MnSb it was 15% too large (Phys. Rev. C 13, OSTI 7362589).", "The isomer shift is against CaSnO₃ or SnO₂, from the density at the nucleus by a straight line that is fitted to the measured shifts of 27 sites. How well it ranks similar crystals hasn't been tested.", "Spin–orbit coupling is left out, which can move the gradients at and beside Sn. In our tests it moved some heavy elements' by next to nothing, and Bi's in Bi₂Se₃ by over half.", "The gradients are those of the magnetic state, whose order, uneven filling of the orbitals or slight distortion can give a site a gradient or an asymmetry that the structure's symmetry forbids."], "caution": "The crystal's structure or ground state is in some doubt; see the notes after the results.", "values": {"sites": {"Sn1": {"isomer_shift_mm_per_s": 1.77, "quadrupole_splitting_mm_per_s": 1.24, "Vzz_1e21_V_per_m2": -15.0, "asymmetry": 0, "Vzz_axis": "along c", "contact_hyperfine_field_T": null}, "Sn2": {"isomer_shift_mm_per_s": 1.76, "quadrupole_splitting_mm_per_s": 1.25, "Vzz_1e21_V_per_m2": -15.1, "asymmetry": 0, "Vzz_axis": "along c", "contact_hyperfine_field_T": null}, "Sn3": {"isomer_shift_mm_per_s": 1.72, "quadrupole_splitting_mm_per_s": 0.81, "Vzz_1e21_V_per_m2": -8.88, "asymmetry": 0.77, "Vzz_axis": "at right angles to c", "contact_hyperfine_field_T": null}}, "mean_isomer_shift_mm_per_s": 1.75}, "structure": {"cell": {"a": 4.472, "c": 11.55}, "sites": [["La", "2g", 0, 0.5, 0.2542], ["Ti", "1a", 0, 0, 0], ["Pd", "1b", 0.5, 0.5, 0], ["Pd", "2g", 0, 0.5, 0.6311], ["Sn", "1c", 0.5, 0.5, 0.5], ["Sn", "1d", 0, 0, 0.5], ["Sn", "2g", 0, 0.5, 0.8617]], "relaxed_in": "r²SCAN", "starting_structure": "a calculated one from the Alexandria database"}, "ground_state": {"method": "r²SCAN", "program": "dft", "energy_above_hull_meV_per_atom": 47, "magnetic_order": "antiferromagnetic"}, "notes_on_the_results": {"notes": ["At Sn1 the calculation gives a contact hyperfine field of zero.", "At Sn2 the calculation gives a contact hyperfine field of size 1.4 T.", "At Sn3 the calculation gives a contact hyperfine field of zero.", "By Löwdin's projections, Sn1's valence shell holds 1.37 s and 2.79 p electrons, of which the p orbital along the axis of Vzz holds 1.09 electrons, and the two across it 0.85 each on average; Sn2's valence shell holds 1.36 s and 2.79 p electrons, of which the p orbital along the axis of Vzz holds 1.09 electrons, and the two across it 0.85 each on average; Sn3's valence shell holds 1.38 s and 3.21 p electrons, of which the p orbital along the axis of Vzz holds 1.11 electrons, and the two across it 1.05 each on average. These counts move charge from anions to cations, so they compare only between sites with like neighbours, and to about 0.03 electron. In our tests such counts followed large changes of a gradient, but not always those of about 10%. In a few test crystals an s electron was worth about +3.6 mm/s of shift, and a p electron −0.4.", "The remaining notes are on the crystal's structure and ground state.", "Only some starts reach its moments, and DFT often gives such a metal moments that the real one lacks, so this one's may not be real."]}, "run_times": {"this_property": ["r²SCAN single point with electric field gradients, 2 runs (20 atoms, spin-polarised): 72 s (192 k-points) and 2.0 min (392 k-points) on 16 vCPUs (AMD EPYC).", "r²SCAN single point (20 atoms, 192 k-points, spin-polarised): 93 s on 16 vCPUs (AMD EPYC).", "Together these used 76 vCPU-minutes."]}}